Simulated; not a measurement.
{"material": "Si₀.₇₅Ge₀.₂₅/Si on Si₀.₇₅Ge₀.₂₅(110)", "family": "junctions of silicon, germanium and tin", "design": {"substrate": "Si0.75Ge0.25", "face": "110", "first": "Si0.75Ge0.25", "second": "Si"}, "junction": "Si₀.₇₅Ge₀.₂₅/Si on Si₀.₇₅Ge₀.₂₅(110)", "substrate": "Si0.75Ge0.25", "face": "110", "method": "VASP. Each layer is strained to the substrate's lattice and relaxed in r²SCAN+rVV10. Its band edges are HSE06's, plus the shift that spin–orbit coupling gives the valence edge in r²SCAN. A superlattice of the two, relaxed in r²SCAN, lines them up. An alloy's conduction edge is the centre of its lowest unfolded valley. Its valence edge comes from the centre of its cell's three top levels, split again by the standard three-band formula, with its parents' calculated splitting under this strain and the cell's own strength of spin–orbit coupling.", "check_against_measurements": {"summary": "Against 19 measured junctions on (001), the barrier for holes missed by 0.10 eV on average, which passed narrowly. Most were measured by only one laboratory each, 17 have pure silicon as one side, and only three differ in tin, by up to 10%. The four barriers for electrons all join silicon to alloys with at most 35% germanium, so those in germanium-rich or tin alloys are unchecked, as are junctions of germanium with its tin alloys, the (110) face and the gaps.", "properties": {"barrier for holes": {"bar": "met", "least_change_taken_as_resolved": "0.2 eV"}, "barrier for electrons": {"bar": "missed, with only four measured junctions against the six needed, though those were 0.05 eV off on average", "least_change_taken_as_resolved": "0.2 eV"}}}, "limits": "The atoms are at rest and the interfaces abrupt. Each layer is taken as coherent and uniform, whether or not it could be grown so. This method's gaps are mostly too small, by up to about 0.3 eV in cubic III–V compounds, 0.5 in cubic II–VI ones and 0.9 in ZnO, so it can close a narrow gap that is really open. Against the centre of the top levels in cells of 256 atoms, in r²SCAN without spin–orbit coupling, an alloy's valence edge was mostly within 0.04 eV, but up to 0.12 too low in alloys of very unlike anions, whose highest, partly localised level lay up to 0.18 above it. The small cell also mixes the valleys, so the conduction edge can lie 0.3 eV above the cell's lowest level, and is then uncertain by about 0.1.", "definition": "A barrier is the step in energy that a carrier meets in passing from the first layer into the second, as the mean of the superlattice's two interfaces. For electrons it is the second layer's conduction edge less the first's, and for holes the first layer's valence edge less the second's.", "barriers_eV": {"HSE06": {"electrons": -0.135, "holes": 0.116}, "HSE06 with spin–orbit coupling": {"electrons": -0.135, "holes": 0.152}}, "alignment_as_calculated": "of type II, with electrons in the second layer and holes in the first, whose edges lie 0.90 eV apart, though its smaller barrier is near enough to zero for the method's error to change the type", "first_layer": {"material": "Si0.75Ge0.25", "cell": "one special quasirandom structure of 32 atoms", "unstrained_a_by_Vegards_law_A": 5.486, "mean_strain_in_plane_percent": 0.0, "strain_along_growth_axis_percent": -0.17, "mean_tensile_stress_in_plane_GPa": 0.2, "mean_bond_lengths_A": {"Ge–Ge": 2.43, "Si–Ge": 2.39, "Si–Si": 2.358}, "band_gap_eV": {"HSE06": 1.074, "HSE06 with spin–orbit coupling": 1.035}, "HSE06_valleys_above_conduction_edge_eV": {"Δ": [0.01, 0.01, 0.0], "X": [0.1, 0.13, 0.08], "L": [0.75, 0.77, 0.78, 0.79], "Γ": [2.07]}, "splitting_of_top_two_valence_bands_from_its_parents_under_this_strain_eV": 0.0, "small_cells_own_highest_level_above_the_valence_edge_eV": 0.007, "structure_before_relaxing": {"cell_A": [[7.758, 0.0, 0.0], [0.0, 10.972, 0.0], [0.0, 0.0, 7.758]], "symbols": ["Si", "Si", "Si", "Ge", "Si", "Si", "Si", "Si", "Ge", "Si", "Si", "Si", "Ge", "Si", "Si", "Si", "Si", "Si", "Si", "Si", "Si", "Ge", "Ge", "Si", "Ge", "Si", "Ge", "Si", "Si", "Ge", "Si", "Si"], "positions_A": [[0.0, 0.0, 0.97], [0.0, 1.372, 2.909], [1.94, 2.743, 2.909], [1.94, 4.114, 0.97], [0.0, 0.0, 4.849], [0.0, 1.372, 6.789], [1.94, 2.743, 6.789], [1.94, 4.114, 4.849], [0.0, 5.486, 0.97], [0.0, 6.858, 2.909], [1.94, 8.229, 2.909], [1.94, 9.6, 0.97], [0.0, 5.486, 4.849], [0.0, 6.858, 6.789], [1.94, 8.229, 6.789], [1.94, 9.6, 4.849], [3.879, 0.0, 0.97], [3.879, 1.372, 2.909], [5.819, 2.743, 2.909], [5.819, 4.114, 0.97], [3.879, 0.0, 4.849], [3.879, 1.372, 6.789], [5.819, 2.743, 6.789], [5.819, 4.114, 4.849], [3.879, 5.486, 0.97], [3.879, 6.858, 2.909], [5.819, 8.229, 2.909], [5.819, 9.6, 0.97], [3.879, 5.486, 4.849], [3.879, 6.858, 6.789], [5.819, 8.229, 6.789], [5.819, 9.6, 4.849]]}, "structure_after_relaxing": {"cell_A": [[7.758, 0.0, 0.0], [0.0, 10.972, 0.0], [0.0, 0.0, 7.745]], "symbols": ["Si", "Si", "Si", "Ge", "Si", "Si", "Si", "Si", "Ge", "Si", "Si", "Si", "Ge", "Si", "Si", "Si", "Si", "Si", "Si", "Si", "Si", "Ge", "Ge", "Si", "Ge", "Si", "Ge", "Si", "Si", "Ge", "Si", "Si"], "positions_A": [[0.008, 0.005, 0.972], [-0.003, 1.362, 2.912], [1.939, 2.7, 2.932], [1.931, 4.067, 0.971], [0.004, -0.0, 4.837], [0.023, 1.349, 6.769], [1.919, 2.726, 6.748], [1.955, 4.09, 4.836], [-0.018, 5.514, 0.972], [0.024, 6.888, 2.909], [1.939, 8.237, 2.909], [1.937, 9.601, 0.978], [0.006, 5.492, 4.837], [-0.003, 6.904, 6.773], [1.92, 8.263, 6.774], [1.933, 9.606, 4.831], [3.873, -0.021, 0.992], [3.883, 1.355, 2.908], [5.82, 2.723, 2.909], [5.826, 4.097, 0.999], [3.877, -0.026, 4.817], [3.854, 1.341, 6.773], [5.84, 2.75, 6.773], [5.802, 4.117, 4.809], [3.896, 5.484, 0.994], [3.855, 6.866, 2.932], [5.819, 8.243, 2.913], [5.823, 9.627, 0.952], [3.872, 5.464, 4.817], [3.882, 6.883, 6.748], [5.839, 8.27, 6.771], [5.826, 9.631, 4.858]]}}, "second_layer": {"material": "Si", "cell": "four atoms", "unstrained_a_by_Vegards_law_A": 5.432, "mean_strain_in_plane_percent": 0.99, "strain_along_growth_axis_percent": -0.47, "mean_tensile_stress_in_plane_GPa": 2.2, "mean_bond_lengths_A": {"Si–Si": 2.364}, "band_gap_eV": {"HSE06": 1.056, "HSE06 with spin–orbit coupling": 1.052}, "HSE06_valleys_above_conduction_edge_eV": {"Δ": [-0.0, -0.0, 0.05], "X": [0.15, 0.15, 0.1], "L": [0.95, 0.95, 1.1, 1.1], "Γ": [2.07]}, "r2SCAN_splitting_of_top_two_valence_bands_eV": 0.118, "structure_before_relaxing": {"cell_A": [[3.879, 0.0, 0.0], [0.0, 5.486, 0.0], [0.0, 0.0, 3.818]], "symbols": ["Si", "Si", "Si", "Si"], "positions_A": [[0.0, 0.0, 0.955], [0.0, 1.372, 2.864], [1.94, 2.743, 2.864], [1.94, 4.114, 0.955]]}, "structure_after_relaxing": {"cell_A": [[3.879, 0.0, 0.0], [0.0, 5.486, 0.0], [0.0, 0.0, 3.823]], "symbols": ["Si", "Si", "Si", "Si"], "positions_A": [[0.0, -0.005, 0.956], [-0.0, 1.376, 2.867], [1.94, 2.738, 2.867], [1.94, 4.119, 0.956]]}}, "superlattice_before_relaxing": {"cell_A": [[7.758, 0.0, 0.0], [0.0, 10.972, 0.0], [0.0, 0.0, 30.783]], "symbols": ["Si", "Si", "Si", "Ge", "Si", "Si", "Si", "Si", "Ge", "Si", "Si", "Si", "Ge", "Si", "Si", "Si", "Si", "Si", "Si", "Si", "Si", "Ge", "Ge", "Si", "Ge", "Si", "Ge", "Si", "Si", "Ge", "Si", "Si", "Si", "Si", "Si", "Ge", "Si", "Si", "Si", "Si", "Ge", "Si", "Si", "Si", "Ge", "Si", "Si", "Si", "Si", "Si", "Si", "Si", "Si", "Ge", "Ge", "Si", "Ge", "Si", "Ge", "Si", "Si", "Ge", "Si", "Si", "Si", "Si", "Si", "Si", "Si", "Si", "Si", "Si", "Si", "Si", "Si", "Si", "Si", "Si", "Si", "Si", "Si", "Si", "Si", "Si", "Si", "Si", "Si", "Si", "Si", "Si", "Si", "Si", "Si", "Si", "Si", "Si", "Si", "Si", "Si", "Si", "Si", "Si", "Si", "Si", "Si", "Si", "Si", "Si", "Si", "Si", "Si", "Si", "Si", "Si", "Si", "Si", "Si", "Si", "Si", "Si", "Si", "Si", "Si", "Si", "Si", "Si", "Si", "Si"], "positions_A": [[0.008, 0.005, 0.972], [7.756, 1.362, 2.912], [1.939, 2.7, 2.932], [1.931, 4.067, 0.971], [0.004, 10.972, 4.837], [0.023, 1.349, 6.769], [1.919, 2.726, 6.748], [1.955, 4.09, 4.836], [7.74, 5.514, 0.972], [0.024, 6.888, 2.909], [1.939, 8.237, 2.909], [1.937, 9.601, 0.978], [0.006, 5.492, 4.837], [7.755, 6.904, 6.773], [1.92, 8.263, 6.774], [1.933, 9.606, 4.831], [3.873, 10.951, 0.992], [3.883, 1.355, 2.908], [5.82, 2.723, 2.909], [5.826, 4.097, 0.999], [3.877, 10.946, 4.817], [3.854, 1.341, 6.773], [5.84, 2.75, 6.773], [5.802, 4.117, 4.809], [3.896, 5.484, 0.994], [3.855, 6.866, 2.932], [5.819, 8.243, 2.913], [5.823, 9.627, 0.952], [3.872, 5.464, 4.817], [3.882, 6.883, 6.748], [5.839, 8.27, 6.771], [5.826, 9.631, 4.858], [0.008, 0.005, 8.717], [7.756, 1.362, 10.657], [1.939, 2.7, 10.677], [1.931, 4.067, 8.716], [0.004, 10.972, 12.582], [0.023, 1.349, 14.514], [1.919, 2.726, 14.493], [1.955, 4.09, 12.581], [7.74, 5.514, 8.717], [0.024, 6.888, 10.654], [1.939, 8.237, 10.654], [1.937, 9.601, 8.724], [0.006, 5.492, 12.582], [7.755, 6.904, 14.518], [1.92, 8.263, 14.52], [1.933, 9.606, 12.577], [3.873, 10.951, 8.737], [3.883, 1.355, 10.653], [5.82, 2.723, 10.654], [5.826, 4.097, 8.745], [3.877, 10.946, 12.563], [3.854, 1.341, 14.519], [5.84, 2.75, 14.518], [5.802, 4.117, 12.554], [3.896, 5.484, 8.739], [3.855, 6.866, 10.678], [5.819, 8.243, 10.658], [5.823, 9.627, 8.698], [3.872, 5.464, 12.562], [3.882, 6.883, 14.493], [5.839, 8.27, 14.516], [5.826, 9.631, 12.604], [0.0, 10.967, 16.446], [0.0, 1.376, 18.358], [1.94, 2.738, 18.358], [1.94, 4.119, 16.446], [0.0, 10.967, 20.269], [0.0, 1.376, 22.181], [1.94, 2.738, 22.181], [1.94, 4.119, 20.269], [0.0, 10.967, 24.092], [0.0, 1.376, 26.004], [1.94, 2.738, 26.004], [1.94, 4.119, 24.092], [0.0, 10.967, 27.915], [0.0, 1.376, 29.827], [1.94, 2.738, 29.827], [1.94, 4.119, 27.915], [0.0, 5.481, 16.446], [0.0, 6.862, 18.358], [1.94, 8.224, 18.358], [1.94, 9.605, 16.446], [0.0, 5.481, 20.269], [0.0, 6.862, 22.181], [1.94, 8.224, 22.181], [1.94, 9.605, 20.269], [0.0, 5.481, 24.092], [0.0, 6.862, 26.004], [1.94, 8.224, 26.004], [1.94, 9.605, 24.092], [0.0, 5.481, 27.915], [0.0, 6.862, 29.827], [1.94, 8.224, 29.827], [1.94, 9.605, 27.915], [3.879, 10.967, 16.446], [3.879, 1.376, 18.358], [5.819, 2.738, 18.358], [5.819, 4.119, 16.446], [3.879, 10.967, 20.269], [3.879, 1.376, 22.181], [5.819, 2.738, 22.181], [5.819, 4.119, 20.269], [3.879, 10.967, 24.092], [3.879, 1.376, 26.004], [5.819, 2.738, 26.004], [5.819, 4.119, 24.092], [3.879, 10.967, 27.915], [3.879, 1.376, 29.827], [5.819, 2.738, 29.827], [5.819, 4.119, 27.915], [3.879, 5.481, 16.446], [3.879, 6.862, 18.358], [5.819, 8.224, 18.358], [5.819, 9.605, 16.446], [3.879, 5.481, 20.269], [3.879, 6.862, 22.181], [5.819, 8.224, 22.181], [5.819, 9.605, 20.269], [3.879, 5.481, 24.092], [3.879, 6.862, 26.004], [5.819, 8.224, 26.004], [5.819, 9.605, 24.092], [3.879, 5.481, 27.915], [3.879, 6.862, 29.827], [5.819, 8.224, 29.827], [5.819, 9.605, 27.915]]}, "superlattice_after_relaxing": {"cell_A": [[7.758, 0.0, 0.0], [0.0, 10.972, 0.0], [0.0, 0.0, 30.783]], "symbols": ["Si", "Si", "Si", "Ge", "Si", "Si", "Si", "Si", "Ge", "Si", "Si", "Si", "Ge", "Si", "Si", "Si", "Si", "Si", "Si", "Si", "Si", "Ge", "Ge", "Si", "Ge", "Si", "Ge", "Si", "Si", "Ge", "Si", "Si", "Si", "Si", "Si", "Ge", "Si", "Si", "Si", "Si", "Ge", "Si", "Si", "Si", "Ge", "Si", "Si", "Si", "Si", "Si", "Si", "Si", "Si", "Ge", "Ge", "Si", "Ge", "Si", "Ge", "Si", "Si", "Ge", "Si", "Si", "Si", "Si", "Si", "Si", "Si", "Si", "Si", "Si", "Si", "Si", "Si", "Si", "Si", "Si", "Si", "Si", "Si", "Si", "Si", "Si", "Si", "Si", "Si", "Si", "Si", "Si", "Si", "Si", "Si", "Si", "Si", "Si", "Si", "Si", "Si", "Si", "Si", "Si", "Si", "Si", "Si", "Si", "Si", "Si", "Si", "Si", "Si", "Si", "Si", "Si", "Si", "Si", "Si", "Si", "Si", "Si", "Si", "Si", "Si", "Si", "Si", "Si", "Si", "Si"], "positions_A": [[0.004, 0.0, 0.978], [7.755, 1.36, 2.914], [1.942, 2.698, 2.937], [1.941, 4.061, 0.973], [0.004, 10.971, 4.838], [0.024, 1.347, 6.769], [1.918, 2.726, 6.751], [1.955, 4.089, 4.838], [7.736, 5.493, 0.963], [0.023, 6.885, 2.895], [1.942, 8.238, 2.903], [1.943, 9.607, 0.976], [0.007, 5.495, 4.831], [7.755, 6.903, 6.773], [1.919, 8.261, 6.774], [1.931, 9.6, 4.83], [3.876, 10.976, 0.965], [3.883, 1.351, 2.906], [5.817, 2.72, 2.906], [5.818, 4.072, 0.978], [3.876, 10.94, 4.813], [3.853, 1.339, 6.769], [5.841, 2.75, 6.768], [5.802, 4.117, 4.803], [3.902, 5.496, 0.969], [3.856, 6.862, 2.925], [5.817, 8.245, 2.91], [5.816, 9.626, 0.948], [3.871, 5.463, 4.813], [3.882, 6.882, 6.747], [5.84, 8.269, 6.772], [5.828, 9.629, 4.859], [0.008, 0.004, 8.716], [7.755, 1.355, 10.657], [1.939, 2.692, 10.683], [1.931, 4.064, 8.723], [0.006, 10.976, 12.588], [0.027, 1.364, 14.514], [1.919, 2.76, 14.526], [1.956, 4.085, 12.584], [7.739, 5.514, 8.722], [0.024, 6.891, 10.661], [1.939, 8.241, 10.652], [1.936, 9.6, 8.721], [0.007, 5.489, 12.586], [7.759, 6.881, 14.543], [1.919, 8.251, 14.513], [1.932, 9.602, 12.578], [3.873, 10.949, 8.734], [3.883, 1.348, 10.653], [5.819, 2.716, 10.65], [5.826, 4.093, 8.743], [3.874, 10.948, 12.57], [3.85, 1.352, 14.525], [5.839, 2.761, 14.514], [5.801, 4.115, 12.544], [3.897, 5.485, 8.744], [3.854, 6.87, 10.683], [5.819, 8.25, 10.665], [5.823, 9.626, 8.699], [3.87, 5.462, 12.562], [3.879, 6.858, 14.515], [5.839, 8.249, 14.525], [5.826, 9.63, 12.62], [0.004, 10.973, 16.441], [0.0, 1.378, 18.355], [1.937, 2.739, 18.354], [1.931, 4.125, 16.446], [-0.0, 10.968, 20.267], [0.0, 1.376, 22.181], [1.94, 2.738, 22.178], [1.94, 4.119, 20.267], [0.0, 10.969, 24.094], [0.001, 1.382, 26.005], [1.94, 2.744, 26.0], [1.939, 4.121, 24.087], [-0.002, 10.964, 27.91], [-0.002, 1.361, 29.828], [1.939, 2.704, 29.794], [1.939, 4.123, 27.914], [0.003, 5.502, 16.456], [0.001, 6.867, 18.372], [1.937, 8.224, 18.362], [1.933, 9.599, 16.448], [-0.0, 5.479, 20.274], [0.0, 6.865, 22.18], [1.94, 8.227, 22.181], [1.941, 9.61, 20.27], [0.001, 5.482, 24.088], [0.001, 6.86, 25.998], [1.94, 8.222, 26.006], [1.94, 9.606, 24.095], [-0.001, 5.484, 27.911], [-0.003, 6.887, 29.801], [1.94, 8.238, 29.832], [1.94, 9.609, 27.914], [3.876, 10.942, 16.473], [3.879, 1.379, 18.36], [5.821, 2.739, 18.361], [5.826, 4.144, 16.469], [3.88, 10.972, 20.273], [3.879, 1.377, 22.185], [5.819, 2.738, 22.185], [5.818, 4.118, 20.274], [3.879, 10.969, 24.096], [3.879, 1.382, 26.004], [5.819, 2.743, 26.009], [5.819, 4.121, 24.095], [3.882, 10.964, 27.908], [3.882, 1.364, 29.821], [5.82, 2.727, 29.83], [5.819, 4.121, 27.925], [3.875, 5.472, 16.469], [3.878, 6.866, 18.365], [5.821, 8.224, 18.36], [5.826, 9.606, 16.45], [3.88, 5.482, 20.273], [3.879, 6.865, 22.181], [5.819, 8.227, 22.179], [5.818, 9.608, 20.268], [3.879, 5.481, 24.089], [3.879, 6.859, 26.0], [5.819, 8.219, 25.997], [5.819, 9.607, 24.091], [3.88, 5.484, 27.915], [3.883, 6.888, 29.805], [5.819, 8.246, 29.817], [5.819, 9.608, 27.899]]}, "run_times": ["r²SCAN+rVV10 relaxation of a strained layer in VASP, 2 runs (4 to 32 atoms): 63 to 1,126 s each on 16 vCPUs (AMD EPYC).", "r²SCAN and HSE06 levels of a strained layer in VASP, 2 runs (4 to 32 atoms): 29 to 722 s each on 16 vCPUs (AMD EPYC).", "r²SCAN levels of a strained layer, without and with spin–orbit coupling, in VASP, 2 runs (4 to 32 atoms): 26 to 534 s each on 16 vCPUs (AMD EPYC, Intel Xeon).", "r²SCAN relaxation of the superlattice in VASP (128 atoms): 1,358 s on 60 vCPUs (AMD EPYC)."]}